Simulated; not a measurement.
{"formula": "In2Te3", "space_group": "R-3m", "property": "phonon-limited electrical resistivity", "method": {"name": "An attempt at harmonic phonons and their coupling to the electrons by linear response in PBEsol, with spin–orbit coupling", "program": "dft", "known_error": "In our tests on 16 heavy metals it gave 0.6 to 1.3 times the measured resistivities, and typically 0.85 times."}, "notes": ["The second relaxation and the linear response have no dispersion forces.", "The second relaxation has no spin–orbit coupling.", "It's in PBEsol since the DFT code's linear response in r²SCAN doesn't take spin–orbit coupling.", "The remaining notes are on the crystal's structure and ground state.", "A real form can lie above another if it is made at high pressure or temperature. DFT can also misrank two forms, as r²SCAN puts rutile above anatase, and hcp Co above bcc."], "caution": "The crystal's structure or ground state is in some doubt; see the notes after the results.", "values": {"resistivity_300K_microohm_cm": null}, "structure": {"cell": {"a": 4.265, "c": 29.464}, "sites": [["In", "6c", 0, 0, 0.3998], ["Te", "3a", 0, 0, 0], ["Te", "6c", 0, 0, 0.2163]], "relaxed_in": "r²SCAN+rVV10", "starting_structure": "a calculated one from the Materials Project"}, "ground_state": {"method": "r²SCAN+rVV10", "program": "dft", "energy_above_hull_meV_per_atom": 50, "magnetic_order": "none"}, "notes_on_the_results": {"notes": ["No value is given. In PBEsol it has an imaginary harmonic phonon, of 1.9i meV at q = (0, 0, 1.5) in the reciprocal axes of the cell that is given, which is small enough to be an error of the meshes or the functional. Over the two modes of that frequency, Te has 89% of the atoms' mean square displacement and In 11%. That displacement is 100% in the plane of a and b. Of the mean square motion between Te and its nearest neighbours (In), 31% is along the bonds and the rest across them. There were 3 runs, in which the phonons' mesh, the k-points and the Fermi surface's mesh stood for supercells of the following widths. At 14, 27 and 82 Å, some phonons came out imaginary between the calculated wavevectors. At 15, 31 and 93 Å, the same happened. At 17, 34 and 103 Å, a calculated phonon was imaginary, at 1.9i meV. No larger mesh was tried, by our limits on a calculation's memory and time. For the linear response, the crystal was first relaxed again in PBEsol, where its volume is 4.1% smaller, its cell's proportions change by 5% and its atoms move by up to 0.13 Å.", "The remaining notes are on the crystal's structure and ground state.", "The crystal lies 50 meV per atom above another structure of this formula, one from our own calculations in space group Cc."]}, "run_times": {"this_property": ["PBEsol single point (5 atoms, 64 k-points): 4 s on 4 vCPUs (AMD EPYC).", "PBEsol relaxation, 2 runs (5 atoms, 6 steps): 14 s (338 k-points) and 18 s (722 k-points) on 4 vCPUs (AMD EPYC).", "PBEsol+SOC DFPT electron–phonon coupling with its ground state, Boltzmann resistivity and Eliashberg equations, stopped early after an imaginary phonon, 3 runs (5 atoms): from 74 min (128 k-points, 16-point q-mesh) to 2.8 h (200 k-points, 25-point q-mesh) on 60 vCPUs (Intel Xeon), summing to 5.9 h.", "Together these used 357 vCPU-hours."]}}